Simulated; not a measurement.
{"formula": "Hf2ON2", "space_group": "P1", "property": "relaxed structure and formation energy", "method": {"name": "r²SCAN", "program": "dft", "known_error": "On compounds other than oxides and halides in our tests, it missed measured formation enthalpies by 0.06 eV per atom and volumes by 1.6% on average. Its competing phases and elements may have used any of our builds. Put on one zero, their energies agreed within 0.13 meV per atom in nine of ten, but about one magnetic run in fifty ended in another state."}, "notes": ["A learned potential took the relaxation's first steps, and DFT finished it. No distortion of lower symmetry was looked for, except any that an order of spins or orbitals brings, so the crystal may be unstable against one.", "The values with spin–orbit coupling rest on a further run, with no atom moved. All the others leave it out.", "The hull is built from a list of measured and predicted phases of these elements, in the same method. Most of those were relaxed by a learned potential and then loosely by DFT, which in a few left the potential's cell as it was.", "In our tests the cohesive energies of 22 transition metals missed by 0.4 eV per atom on average, and a compound carries its elements' errors in proportion.", "A label such as Hf1 counts that element's sites, in the structure's order.", "The formation energy is relative to hcp Hf, O₂ molecules and N₂ molecules.", "The gap in r²SCAN is typically 20 to 30% too narrow, by our tests."], "structure": {"cell": {"a": 8.698, "b": 8.701, "c": 8.708, "alpha": 109.4, "beta": 109.53, "gamma": 109.43}, "sites": [["Hf", "1a", 0, 0, 0], ["Hf", "1a", 0.0003, 0.4988, 0.5009], ["Hf", "1a", 0.0344, 0.7406, 0.2729], ["Hf", "1a", 0.2194, 0.9568, 0.745], ["Hf", "1a", 0.2521, 0.2051, 0.4489], ["Hf", "1a", 0.2537, 0.7054, 0.961], ["Hf", "1a", 0.295, 0.5288, 0.2456], ["Hf", "1a", 0.4754, 0.2478, 0.2118], ["Hf", "1a", 0.5093, 0.9967, 0.4893], ["Hf", "1a", 0.517, 0.4935, 0.0045], ["Hf", "1a", 0.5349, 0.7457, 0.7899], ["Hf", "1a", 0.7242, 0.4474, 0.744], ["Hf", "1a", 0.7468, 0.271, 0.0279], ["Hf", "1a", 0.7627, 0.78, 0.5295], ["Hf", "1a", 0.7833, 0.0215, 0.2396], ["Hf", "1a", 0.9593, 0.2307, 0.707], ["O", "1a", 0.0412, 0.4783, 0.2586], ["O", "1a", 0.0583, 0.2698, 0.5133], ["O", "1a", 0.2305, 0.4444, 0.9603], ["O", "1a", 0.2417, 0.9545, 0.006], ["O", "1a", 0.2792, 0.0042, 0.5434], ["O", "1a", 0.4547, 0.4559, 0.7199], ["O", "1a", 0.4911, 0.7478, 0.5279], ["O", "1a", 0.7694, 0.7133, 0.751], ["N", "1a", 0.0183, 0.0378, 0.7728], ["N", "1a", 0.2254, 0.2646, 0.2304], ["N", "1a", 0.2642, 0.7612, 0.2222], ["N", "1a", 0.2782, 0.7323, 0.7202], ["N", "1a", 0.4671, 0.2165, 0.9463], ["N", "1a", 0.5105, 0.227, 0.4607], ["N", "1a", 0.5352, 0.759, 0.0387], ["N", "1a", 0.5472, 0.5265, 0.2664], ["N", "1a", 0.732, 0.9792, 0.4498], ["N", "1a", 0.7351, 0.2541, 0.271], ["N", "1a", 0.7412, 0.2135, 0.7655], ["N", "1a", 0.7618, 0.0201, 0.9773], ["N", "1a", 0.7771, 0.5358, 0.0278], ["N", "1a", 0.958, 0.7177, 0.4792], ["N", "1a", 0.9708, 0.5035, 0.7343], ["N", "1a", 0.9977, 0.9504, 0.2273]], "relaxed_in": "r²SCAN", "before_relaxation": {"source": "a calculated one from the Materials Project", "space_group": "P1", "cell": {"a": 8.669, "b": 8.67, "c": 8.675, "alpha": 109.41, "beta": 109.53, "gamma": 109.43}, "sites": [["Hf", "1a", 0, 0, 0], ["Hf", "1a", 0.0002, 0.4986, 0.5007], ["Hf", "1a", 0.0343, 0.7406, 0.2733], ["Hf", "1a", 0.2189, 0.9565, 0.7449], ["Hf", "1a", 0.252, 0.2049, 0.4492], ["Hf", "1a", 0.2536, 0.7055, 0.9609], ["Hf", "1a", 0.2948, 0.5291, 0.2456], ["Hf", "1a", 0.4747, 0.2477, 0.2116], ["Hf", "1a", 0.509, 0.9968, 0.4899], ["Hf", "1a", 0.5162, 0.4935, 0.0042], ["Hf", "1a", 0.5351, 0.7458, 0.79], ["Hf", "1a", 0.7237, 0.4476, 0.7441], ["Hf", "1a", 0.7466, 0.2715, 0.0282], ["Hf", "1a", 0.7623, 0.7803, 0.5297], ["Hf", "1a", 0.7834, 0.0219, 0.2398], ["Hf", "1a", 0.9591, 0.2312, 0.707], ["O", "1a", 0.0411, 0.4787, 0.2586], ["O", "1a", 0.0577, 0.2693, 0.5128], ["O", "1a", 0.2302, 0.4447, 0.9602], ["O", "1a", 0.2412, 0.9543, 0.0056], ["O", "1a", 0.2785, 0.0039, 0.5432], ["O", "1a", 0.4546, 0.4559, 0.7198], ["O", "1a", 0.4913, 0.7482, 0.5283], ["O", "1a", 0.7694, 0.7137, 0.7515], ["N", "1a", 0.0179, 0.0378, 0.7727], ["N", "1a", 0.2255, 0.2648, 0.2305], ["N", "1a", 0.2643, 0.7614, 0.2225], ["N", "1a", 0.278, 0.7321, 0.7202], ["N", "1a", 0.4665, 0.2166, 0.9463], ["N", "1a", 0.5101, 0.2269, 0.4607], ["N", "1a", 0.5352, 0.7592, 0.0387], ["N", "1a", 0.5468, 0.5268, 0.2664], ["N", "1a", 0.7316, 0.9795, 0.4499], ["N", "1a", 0.7349, 0.2543, 0.271], ["N", "1a", 0.7408, 0.2138, 0.7657], ["N", "1a", 0.7619, 0.0206, 0.9777], ["N", "1a", 0.7767, 0.536, 0.028], ["N", "1a", 0.9578, 0.7176, 0.4795], ["N", "1a", 0.9706, 0.5034, 0.7342], ["N", "1a", 0.9976, 0.9504, 0.2271]]}}, "values": {"formation_energy_eV_per_atom": -2.47, "energy_above_hull_meV_per_atom": 0, "cohesive_energy_eV_per_atom": 7.5, "band_gap_eV": 2.47, "gap_is_direct": true, "least_direct_gap_eV": 2.47, "density_g_per_cm3": 10.49, "volume_Å3_per_atom": 12.69, "magnetic_order": "none", "formation_energy_with_spin_orbit_eV_per_atom": -2.465, "band_gap_with_spin_orbit_eV": 2.47, "least_direct_gap_with_spin_orbit_eV": 2.47, "dimensions_of_bonding": 3, "is_polar": true, "nearest_neighbours_Å": {"Hf–N": 2.06, "Hf–O": 2.11}, "neighbours": {"Hf1, Hf2, Hf3, Hf9, Hf10, Hf12 and Hf14": "4 N at 2.07 to 2.20 Å and 2 O at 2.18 to 2.31 Å", "Hf4 and Hf6": "4 N at 2.10 to 2.26 Å and 2 O at 2.11 to 2.22 Å", "Hf5 and Hf7": "3 N at 2.09 to 2.19 Å and 3 O at 2.12 to 2.21 Å", "Hf8, Hf13 and Hf15": "5 N at 2.12 to 2.28 Å and 1 O at 2.22 to 2.32 Å", "Hf11": "3 N (1 at 2.06, 1 at 2.09 and 1 at 2.13 Å) and 3 O (1 at 2.18, 1 at 2.19 and 1 at 2.27 Å)", "Hf16": "4 N at 2.09 to 2.27 Å and 2 O at 2.18 and 2.20 Å", "O1, O2, O4, O5, O6, O7 and O8": "4 Hf at 2.11 to 2.32 Å", "O3": "4 Hf at 2.15 to 2.25 Å", "N1, N2, N3, N4, N5, N6, N7, N10, N13, N14, N15 and N16": "4 Hf at 2.06 to 2.28 Å", "N8, N9, N11 and N12": "4 Hf at 2.09 to 2.22 Å"}, "shortest_distances_of_other_pairs_Å": {"Hf–Hf": 3.2}, "lowest_mixture_of_other_formulas": [{"formula": "Hf3O3N2", "space_group": "Cmc2_1", "share_of_atoms": 0.533, "formation_energy_eV_per_atom": -2.988, "structure_is_from": "our own calculations"}, {"formula": "Hf3N4", "space_group": "Pnma", "share_of_atoms": 0.467, "formation_energy_eV_per_atom": -1.873, "structure_is_from": "the Materials Project"}], "energy_above_that_mixture_meV_per_atom": -2}, "notes_on_the_results": {"notes": ["Through its 1 to 3 O and 3 to 5 N, each Hf shares edges with 6 Hf, and corners with 6 Hf (Hf–N/O–Hf 122 to 130°).", "No moments survive from a start with parallel spins.", "The band gap is direct, at Γ."]}, "run_times": {"relaxation_and_ground_state": ["The learned potential PET-MAD, first guess at the structure, which DFT may not use (40 atoms): 18 s on 4 vCPUs (AMD EPYC).", "r²SCAN single point, 3 runs (40 atoms): from 17 s (18 k-points) to 79 s (96 k-points) on 16 vCPUs (AMD EPYC), summing to 2.4 min.", "r²SCAN relaxation (40 atoms, 3×3×3 k-mesh, 6 steps): 39 s on 16 vCPUs (AMD EPYC).", "r²SCAN single point with band energies, 2 runs (40 atoms, 3×3×3 k-mesh): 40 s (bands at 25 k-points) and 97 s (bands at 126 k-points) on 16 vCPUs (AMD EPYC).", "r²SCAN+SOC single point with band energies (40 atoms, 18 k-points, bands at 12 k-points): 1.7 min on 16 vCPUs (AMD EPYC).", "Together these used 1.9 vCPU-hours."]}}